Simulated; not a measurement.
{"series": "The ions of ScX3, in the gas", "what_changes": "the ligand X", "about": "These values are gathered from the members' own records, and the series may have further members that aren't given here. A pair of members is compared in the methods that have both. The methods disagree on it if two put it in opposite orders, each by more than any stated margin, and it's otherwise too close to tell if one is within that margin. Signs are counted likewise. A percentage is null where the mean size is within the margin. Agreement between methods doesn't show that they're right.", "quantities": [{"quantity": "the vertical ionisation energy, in eV", "methods_and_checks": ["Single points in PySCF, in a triple-zeta basis with diffuse functions (quadruple zeta for CCSD(T)), on ωB97X-D3(BJ) structures, with a shared spin–orbit shift and, unless the value is vertical, zero-point energy. A member may never have been made. The check that follows covers only the members that are marked as within it. On 24 measured vertical ionisation energies of transition metals' compounds (d⁰ and d¹⁰ halides and oxides, metallocenes and two carbonyls), ωB97M-V is off by a mean of 0.22 eV (2.3%), which passes the limit of 5% that was set beforehand, as do its trends."], "members": [{"member": "ScCp3 (X = Cp)", "ωB97M-V": 6.96, "PBE0-D3(BJ)": 6.64, "r²SCAN-D4": 6.52, "B2GP-PLYP-D3(BJ)": 6.73}, {"member": "Sc(MeCp)3 (X = MeCp, methylcyclopentadienyl)", "ωB97M-V": 6.77, "PBE0-D3(BJ)": 6.45, "r²SCAN-D4": 6.32, "B2GP-PLYP-D3(BJ)": 6.54}, {"member": "Sc(allyl)3 (X = allyl, allyl)", "ωB97M-V": 7.62, "PBE0-D3(BJ)": 7.26, "r²SCAN-D4": 7.1, "B2GP-PLYP-D3(BJ)": 7.52}, {"member": "ScH3 (X = H)", "ωB97M-V": 10.1, "PBE0-D3(BJ)": 9.81, "r²SCAN-D4": 9.69, "B2GP-PLYP-D3(BJ)": 10.01, "CCSD(T)": 10.13}, {"member": "ScMe3 (X = Me)", "ωB97M-V": 8.94, "PBE0-D3(BJ)": 8.58, "r²SCAN-D4": 8.32, "B2GP-PLYP-D3(BJ)": 8.8, "CCSD(T)": 8.99}, {"member": "ScEt3 (X = Et)", "note": "ScEt3 has 3 further Sc–C contacts at a bonding distance (2.54, 2.55, 2.56 Å) and 3 further Sc–H contacts at a bonding distance (2.23, 2.24, 2.25 Å).", "ωB97M-V": 7.94, "PBE0-D3(BJ)": 7.58, "r²SCAN-D4": 7.37, "B2GP-PLYP-D3(BJ)": 7.77, "CCSD(T)": 7.95}, {"member": "Sc(vinyl)3 (X = vinyl, vinyl)", "note": "Sc(vinyl)3 has 3 further Sc–C contacts at a bonding distance (2.46, 2.47 Å) and 3 further Sc–H contacts at a bonding distance (2.18, 2.19 Å).", "ωB97M-V": 9.07, "PBE0-D3(BJ)": 8.69, "r²SCAN-D4": 8.44, "B2GP-PLYP-D3(BJ)": 9.01, "CCSD(T)": 9.03}, {"member": "Sc(SiH3)3 (X = SiH3, silyl)", "ωB97M-V": 8.66, "PBE0-D3(BJ)": 8.36, "r²SCAN-D4": 8.2, "B2GP-PLYP-D3(BJ)": 8.56, "CCSD(T)": 8.76}, {"member": "ScF3 (X = F)", "ωB97M-V": 14.17, "PBE0-D3(BJ)": 13.61, "r²SCAN-D4": 13.09, "B2GP-PLYP-D3(BJ)": 14.16, "CCSD(T)": 14.51}, {"member": "ScCl3 (X = Cl)", "ωB97M-V": 11.67, "PBE0-D3(BJ)": 11.17, "r²SCAN-D4": 10.9, "B2GP-PLYP-D3(BJ)": 11.5, "CCSD(T)": 11.76}, {"member": "ScBr3 (X = Br)", "ωB97M-V": 10.73, "PBE0-D3(BJ)": 10.26, "r²SCAN-D4": 10.06, "B2GP-PLYP-D3(BJ)": 10.55, "CCSD(T)": 10.77}, {"member": "Sc(NCO)3 (X = NCO, isocyanato)", "ωB97M-V": 10.86, "PBE0-D3(BJ)": 10.25, "r²SCAN-D4": 9.83, "B2GP-PLYP-D3(BJ)": 10.58, "CCSD(T)": 10.87}, {"member": "Sc(NH2)3 (X = NH2, amido)", "ωB97M-V": 9.04, "PBE0-D3(BJ)": 8.45, "r²SCAN-D4": 8.13, "B2GP-PLYP-D3(BJ)": 8.86, "CCSD(T)": 9.1}, {"member": "Sc(NHMe)3 (X = NHMe, methylamido)", "ωB97M-V": 8.14, "PBE0-D3(BJ)": 7.57, "r²SCAN-D4": 7.23, "B2GP-PLYP-D3(BJ)": 8.13, "CCSD(T)": 8.22}, {"member": "Sc(NMe2)3 (X = NMe2, dimethylamido)", "ωB97M-V": 7.58, "PBE0-D3(BJ)": 7.01, "r²SCAN-D4": 6.68, "B2GP-PLYP-D3(BJ)": 7.57}, {"member": "Sc(OH)3 (X = OH, hydroxo)", "ωB97M-V": 10.77, "PBE0-D3(BJ)": 10.24, "r²SCAN-D4": 9.85, "B2GP-PLYP-D3(BJ)": 10.65, "CCSD(T)": 10.91}, {"member": "Sc(OMe)3 (X = OMe, methoxo)", "ωB97M-V": 9.48, "PBE0-D3(BJ)": 8.85, "r²SCAN-D4": 8.42, "B2GP-PLYP-D3(BJ)": 9.22, "CCSD(T)": 9.55}, {"member": "Sc(OEt)3 (X = OEt, ethoxo)", "ωB97M-V": 9.32, "PBE0-D3(BJ)": 8.69, "r²SCAN-D4": 8.26, "B2GP-PLYP-D3(BJ)": 9.45}, {"member": "Sc(SH)3 (X = SH, sulfanyl)", "ωB97M-V": 10.03, "PBE0-D3(BJ)": 9.53, "r²SCAN-D4": 9.28, "B2GP-PLYP-D3(BJ)": 9.96, "CCSD(T)": 10.1}, {"member": "Sc(SMe)3 (X = SMe, methanethiolato)", "note": "Sc(SMe)3 has 1 further Sc–H contact at a bonding distance (2.21 Å).", "ωB97M-V": 8.86, "PBE0-D3(BJ)": 8.47, "r²SCAN-D4": 8.2, "B2GP-PLYP-D3(BJ)": 8.81, "CCSD(T)": 8.93}, {"member": "Sc(OAc)3 (X = OAc, acetato)", "note": "In B2GP-PLYP-D3(BJ), Sc(OAc)3⁺ at the neutral's structure slid away from the electronic state that it started in.", "ωB97M-V": 10.84, "PBE0-D3(BJ)": 10.16, "r²SCAN-D4": 9.56, "B2GP-PLYP-D3(BJ)": 11.18}], "agreement": {"margin": 0.05, "all methods": {"on_each_member's_sign": {"agree": 21, "disagree": 0}, "on_each_pair's_order": {"agree": 189, "disagree": 15, "too_close_to_tell": 6}}, "PBE0-D3(BJ) against ωB97M-V": {"on_each_member's_sign": {"agree": 21, "disagree": 0}, "on_each_pair's_order": {"agree": 198, "disagree": 3, "too_close_to_tell": 9}, "mean_difference": -0.472, "mean_absolute_difference_as_percent_of_the_mean_size": 5.0, "mean_absolute_difference_in_changes_between_members_as_percent_of_their_mean_size": 7.5}, "r²SCAN-D4 against ωB97M-V": {"on_each_member's_sign": {"agree": 21, "disagree": 0}, "on_each_pair's_order": {"agree": 193, "disagree": 10, "too_close_to_tell": 7}, "mean_difference": -0.767, "mean_absolute_difference_as_percent_of_the_mean_size": 8.1, "mean_absolute_difference_in_changes_between_members_as_percent_of_their_mean_size": 15.0}, "B2GP-PLYP-D3(BJ) against ωB97M-V": {"on_each_member's_sign": {"agree": 21, "disagree": 0}, "on_each_pair's_order": {"agree": 200, "disagree": 2, "too_close_to_tell": 8}, "mean_difference": -0.0948, "mean_absolute_difference_as_percent_of_the_mean_size": 1.5, "mean_absolute_difference_in_changes_between_members_as_percent_of_their_mean_size": 7.6}, "CCSD(T) against ωB97M-V": {"on_each_member's_sign": {"agree": 15, "disagree": 0}, "on_each_pair's_order": {"agree": 100, "disagree": 0, "too_close_to_tell": 5}, "mean_difference": 0.0747, "mean_absolute_difference_as_percent_of_the_mean_size": 0.8, "mean_absolute_difference_in_changes_between_members_as_percent_of_their_mean_size": 4.7}}}, {"quantity": "the adiabatic ionisation energy, in eV", "methods_and_checks": ["Single points in PySCF, in a triple-zeta basis with diffuse functions (quadruple zeta for CCSD(T)), on ωB97X-D3(BJ) structures, with a shared spin–orbit shift and, unless the value is vertical, zero-point energy. A member may never have been made. Each ion has the lowest form that any start reached. Other isomers weren't searched for, and may lie lower. The check that follows covers only the members that are marked as within it. On 23 measured adiabatic ionisation energies of transition metals' compounds (small oxides, carbonyls, Cp compounds and three monofluorides), ωB97M-V is off by a mean of 0.22 eV (2.9%), which passes the limit of 5% that was set beforehand, as do its trends."], "members": [{"member": "ScCp3 (X = Cp)", "ωB97M-V": 6.81, "PBE0-D3(BJ)": 6.52, "r²SCAN-D4": 6.43, "B2GP-PLYP-D3(BJ)": 6.6}, {"member": "Sc(MeCp)3 (X = MeCp, methylcyclopentadienyl)", "ωB97M-V": 6.62, "PBE0-D3(BJ)": 6.32, "r²SCAN-D4": 6.23, "B2GP-PLYP-D3(BJ)": 6.41}, {"member": "Sc(allyl)3 (X = allyl, allyl)", "ωB97M-V": 7.14, "PBE0-D3(BJ)": 7.04, "r²SCAN-D4": 7.0, "B2GP-PLYP-D3(BJ)": 7.16}, {"member": "ScH3 (X = H)", "note": "ScH3⁺ has 1 new H–H contact at a bonding distance (0.76 Å). So this value isn't comparable with an intact ion's.", "ωB97M-V": 7.25, "PBE0-D3(BJ)": 7.2, "r²SCAN-D4": 7.27, "B2GP-PLYP-D3(BJ)": 7.29, "CCSD(T)": 7.48}, {"member": "ScMe3 (X = Me)", "ωB97M-V": 8.17, "PBE0-D3(BJ)": 7.99, "r²SCAN-D4": 7.83, "B2GP-PLYP-D3(BJ)": 8.09, "CCSD(T)": 8.23}, {"member": "ScEt3 (X = Et)", "note": "ScEt3 has 3 further Sc–C contacts at a bonding distance (2.54, 2.55, 2.56 Å) and 3 further Sc–H contacts at a bonding distance (2.23, 2.24, 2.25 Å).", "ωB97M-V": 7.16, "PBE0-D3(BJ)": 6.98, "r²SCAN-D4": 6.87, "B2GP-PLYP-D3(BJ)": 7.09, "CCSD(T)": 7.23}, {"member": "Sc(vinyl)3 (X = vinyl, vinyl)", "note": "Sc(vinyl)3 has 3 further Sc–C contacts at a bonding distance (2.46, 2.47 Å) and 3 further Sc–H contacts at a bonding distance (2.18, 2.19 Å). Sc(vinyl)3⁺ has 1 new C–C contact at a bonding distance (1.44 Å). So this value isn't comparable with an intact ion's.", "ωB97M-V": 5.38, "PBE0-D3(BJ)": 5.04, "r²SCAN-D4": 5.1, "B2GP-PLYP-D3(BJ)": 5.39, "CCSD(T)": 5.61}, {"member": "Sc(SiH3)3 (X = SiH3, silyl)", "note": "Sc(SiH3)3⁺ has 2 new Sc–H contacts at a bonding distance (2.05, 2.06 Å) and 1 new Si–Si contact at a bonding distance (2.33 Å). So this value isn't comparable with an intact ion's.", "ωB97M-V": 6.14, "PBE0-D3(BJ)": 6.13, "r²SCAN-D4": 6.16, "B2GP-PLYP-D3(BJ)": 6.27, "CCSD(T)": 6.48}, {"member": "ScF3 (X = F)", "note": "It's within the check.", "ωB97M-V": 12.98, "PBE0-D3(BJ)": 12.82, "r²SCAN-D4": 12.58, "B2GP-PLYP-D3(BJ)": 13.22, "CCSD(T)": 13.32}, {"member": "ScCl3 (X = Cl)", "ωB97M-V": 10.93, "PBE0-D3(BJ)": 10.73, "r²SCAN-D4": 10.65, "B2GP-PLYP-D3(BJ)": 10.95, "CCSD(T)": 11.06}, {"member": "ScBr3 (X = Br)", "ωB97M-V": 10.13, "PBE0-D3(BJ)": 9.95, "r²SCAN-D4": 9.91, "B2GP-PLYP-D3(BJ)": 10.12, "CCSD(T)": 10.25}, {"member": "Sc(NCO)3 (X = NCO, isocyanato)", "note": "In r²SCAN-D4 the adiabatic ionisation energy is above the vertical one, by up to 0.11 eV in electronic energy, which a method's own lowest structures and states couldn't give. These are single points on ωB97X-D3(BJ)'s, so at least one of the two values is poor there.", "ωB97M-V": 10.41, "PBE0-D3(BJ)": 10.16, "r²SCAN-D4": 9.93, "B2GP-PLYP-D3(BJ)": 10.43, "CCSD(T)": 10.52}, {"member": "Sc(NH2)3 (X = NH2, amido)", "ωB97M-V": 8.39, "PBE0-D3(BJ)": 8.12, "r²SCAN-D4": 7.95, "B2GP-PLYP-D3(BJ)": 8.38, "CCSD(T)": 8.47}, {"member": "Sc(NHMe)3 (X = NHMe, methylamido)", "ωB97M-V": 7.56, "PBE0-D3(BJ)": 7.41, "r²SCAN-D4": 7.27, "B2GP-PLYP-D3(BJ)": 7.57, "CCSD(T)": 7.67}, {"member": "Sc(NMe2)3 (X = NMe2, dimethylamido)", "ωB97M-V": 7.04, "PBE0-D3(BJ)": 6.88, "r²SCAN-D4": 6.74, "B2GP-PLYP-D3(BJ)": 7.04}, {"member": "Sc(OH)3 (X = OH, hydroxo)", "ωB97M-V": 10.09, "PBE0-D3(BJ)": 9.85, "r²SCAN-D4": 9.66, "B2GP-PLYP-D3(BJ)": 10.19, "CCSD(T)": 10.29}, {"member": "Sc(OMe)3 (X = OMe, methoxo)", "note": "In r²SCAN-D4 the adiabatic ionisation energy is above the vertical one, by up to 0.18 eV in electronic energy, which a method's own lowest structures and states couldn't give. These are single points on ωB97X-D3(BJ)'s, so at least one of the two values is poor there.", "ωB97M-V": 8.9, "PBE0-D3(BJ)": 8.73, "r²SCAN-D4": 8.53, "B2GP-PLYP-D3(BJ)": 8.98, "CCSD(T)": 9.07}, {"member": "Sc(OEt)3 (X = OEt, ethoxo)", "ωB97M-V": 8.69, "PBE0-D3(BJ)": 8.49, "r²SCAN-D4": 8.3, "B2GP-PLYP-D3(BJ)": 8.81}, {"member": "Sc(SH)3 (X = SH, sulfanyl)", "ωB97M-V": 9.06, "PBE0-D3(BJ)": 8.83, "r²SCAN-D4": 8.78, "B2GP-PLYP-D3(BJ)": 9.01, "CCSD(T)": 9.16}, {"member": "Sc(SMe)3 (X = SMe, methanethiolato)", "note": "Sc(SMe)3 has 1 further Sc–H contact at a bonding distance (2.21 Å). Sc(SMe)3⁺ has 1 new Sc–H contact at a bonding distance (2.29 Å). So this value isn't comparable with an intact ion's.", "ωB97M-V": 8.09, "PBE0-D3(BJ)": 7.88, "r²SCAN-D4": 7.81, "B2GP-PLYP-D3(BJ)": 8.02, "CCSD(T)": 8.18}, {"member": "Sc(OAc)3 (X = OAc, acetato)", "note": "Sc(OAc)3⁺ has 1 stretched or broken Sc–O bond (3.56 Å). So this value isn't comparable with an intact ion's.", "ωB97M-V": 9.67, "PBE0-D3(BJ)": 9.46, "r²SCAN-D4": 9.41, "B2GP-PLYP-D3(BJ)": 9.76}], "agreement": {"margin": 0.05, "all methods": {"on_each_member's_sign": {"agree": 21, "disagree": 0}, "on_each_pair's_order": {"agree": 203, "disagree": 1, "too_close_to_tell": 6}}, "PBE0-D3(BJ) against ωB97M-V": {"on_each_member's_sign": {"agree": 21, "disagree": 0}, "on_each_pair's_order": {"agree": 208, "disagree": 0, "too_close_to_tell": 2}, "mean_difference": -0.194, "mean_absolute_difference_as_percent_of_the_mean_size": 2.3, "mean_absolute_difference_in_changes_between_members_as_percent_of_their_mean_size": 4.2}, "r²SCAN-D4 against ωB97M-V": {"on_each_member's_sign": {"agree": 21, "disagree": 0}, "on_each_pair's_order": {"agree": 205, "disagree": 0, "too_close_to_tell": 5}, "mean_difference": -0.295, "mean_absolute_difference_as_percent_of_the_mean_size": 3.6, "mean_absolute_difference_in_changes_between_members_as_percent_of_their_mean_size": 6.8}, "B2GP-PLYP-D3(BJ) against ωB97M-V": {"on_each_member's_sign": {"agree": 21, "disagree": 0}, "on_each_pair's_order": {"agree": 206, "disagree": 0, "too_close_to_tell": 4}, "mean_difference": 0.0081, "mean_absolute_difference_as_percent_of_the_mean_size": 0.9, "mean_absolute_difference_in_changes_between_members_as_percent_of_their_mean_size": 5.6}, "CCSD(T) against ωB97M-V": {"on_each_member's_sign": {"agree": 15, "disagree": 0}, "on_each_pair's_order": {"agree": 103, "disagree": 0, "too_close_to_tell": 2}, "mean_difference": 0.159, "mean_absolute_difference_as_percent_of_the_mean_size": 1.8, "mean_absolute_difference_in_changes_between_members_as_percent_of_their_mean_size": 4.4}}}, {"quantity": "the adiabatic electron affinity, in eV", "methods_and_checks": ["Single points in PySCF, in a triple-zeta basis with diffuse functions (quadruple zeta for CCSD(T)), on ωB97X-D3(BJ) structures, with a shared spin–orbit shift and, unless the value is vertical, zero-point energy. A member may never have been made. Each ion has the lowest form that any start reached. Other isomers weren't searched for, and may lie lower. The check that follows covers only the members that are marked as within it. On 36 measured adiabatic electron affinities of transition metals' compounds (mostly oxides and carbonyls, with only two halides), ωB97M-V is off by a mean of 0.20 eV (9.8%), which passes the limit of 12% that was set beforehand, as do its trends."], "members": [{"member": "ScCp3 (X = Cp)", "ωB97M-V": 0.66, "PBE0-D3(BJ)": 0.6, "r²SCAN-D4": 0.67, "B2GP-PLYP-D3(BJ)": 0.44}, {"member": "Sc(MeCp)3 (X = MeCp, methylcyclopentadienyl)", "ωB97M-V": 0.57, "PBE0-D3(BJ)": 0.5, "r²SCAN-D4": 0.59, "B2GP-PLYP-D3(BJ)": 0.34}, {"member": "Sc(allyl)3 (X = allyl, allyl)", "ωB97M-V": 0.4, "PBE0-D3(BJ)": 0.51, "r²SCAN-D4": 0.57, "B2GP-PLYP-D3(BJ)": 0.39}, {"member": "ScH3 (X = H)", "ωB97M-V": 0.9, "PBE0-D3(BJ)": 0.94, "r²SCAN-D4": 1.0, "B2GP-PLYP-D3(BJ)": 0.81, "CCSD(T)": 0.8}, {"member": "ScMe3 (X = Me)", "ωB97M-V": 0.53, "PBE0-D3(BJ)": 0.68, "r²SCAN-D4": 0.75, "B2GP-PLYP-D3(BJ)": 0.65, "CCSD(T)": 0.71}, {"member": "ScEt3 (X = Et)", "note": "ScEt3 has 3 further Sc–C contacts at a bonding distance (2.54, 2.55, 2.56 Å) and 3 further Sc–H contacts at a bonding distance (2.23, 2.24, 2.25 Å). ScEt3⁻ has 3 stretched or broken Sc–H bonds (3.19, 3.34, 3.36 Å). So this value isn't comparable with an intact ion's.", "ωB97M-V": 0.27, "PBE0-D3(BJ)": 0.42, "r²SCAN-D4": 0.37, "B2GP-PLYP-D3(BJ)": 0.37, "CCSD(T)": 0.44}, {"member": "Sc(vinyl)3 (X = vinyl, vinyl)", "note": "Sc(vinyl)3 has 3 further Sc–C contacts at a bonding distance (2.46, 2.47 Å) and 3 further Sc–H contacts at a bonding distance (2.18, 2.19 Å). Sc(vinyl)3⁻ has 2 stretched or broken Sc–H bonds (3.02, 3.33 Å). So this value isn't comparable with an intact ion's.", "ωB97M-V": 0.22, "PBE0-D3(BJ)": 0.32, "r²SCAN-D4": 0.26, "B2GP-PLYP-D3(BJ)": 0.24, "CCSD(T)": 0.21}, {"member": "Sc(SiH3)3 (X = SiH3, silyl)", "ωB97M-V": 2.26, "PBE0-D3(BJ)": 2.16, "r²SCAN-D4": 2.15, "B2GP-PLYP-D3(BJ)": 2.08, "CCSD(T)": 2.12}, {"member": "ScF3 (X = F)", "ωB97M-V": 0.93, "PBE0-D3(BJ)": 1.05, "r²SCAN-D4": 1.06, "B2GP-PLYP-D3(BJ)": 1.01, "CCSD(T)": 0.99}, {"member": "ScCl3 (X = Cl)", "ωB97M-V": 1.92, "PBE0-D3(BJ)": 1.86, "r²SCAN-D4": 1.83, "B2GP-PLYP-D3(BJ)": 1.79, "CCSD(T)": 1.75}, {"member": "ScBr3 (X = Br)", "ωB97M-V": 2.14, "PBE0-D3(BJ)": 2.04, "r²SCAN-D4": 1.99, "B2GP-PLYP-D3(BJ)": 1.95, "CCSD(T)": 1.96}, {"member": "Sc(NCO)3 (X = NCO, isocyanato)", "ωB97M-V": 1.96, "PBE0-D3(BJ)": 1.89, "r²SCAN-D4": 1.86, "B2GP-PLYP-D3(BJ)": 1.86, "CCSD(T)": 1.86}, {"member": "Sc(NH2)3 (X = NH2, amido)", "note": "In ωB97M-V the anion lies above the neutral and a free electron, so it's at best metastable.", "ωB97M-V": -0.04, "PBE0-D3(BJ)": 0.11, "r²SCAN-D4": 0.15, "B2GP-PLYP-D3(BJ)": 0.07, "CCSD(T)": 0.15}, {"member": "Sc(NHMe)3 (X = NHMe, methylamido)", "note": "In ωB97M-V the anion lies above the neutral and a free electron, so it's at best metastable.", "ωB97M-V": -0.01, "PBE0-D3(BJ)": 0.14, "r²SCAN-D4": 0.2, "B2GP-PLYP-D3(BJ)": 0.08, "CCSD(T)": 0.18}, {"member": "Sc(NMe2)3 (X = NMe2, dimethylamido)", "ωB97M-V": 0.18, "PBE0-D3(BJ)": 0.34, "r²SCAN-D4": 0.42, "B2GP-PLYP-D3(BJ)": 0.26}, {"member": "Sc(OH)3 (X = OH, hydroxo)", "ωB97M-V": 0.13, "PBE0-D3(BJ)": 0.31, "r²SCAN-D4": 0.35, "B2GP-PLYP-D3(BJ)": 0.2, "CCSD(T)": 0.2}, {"member": "Sc(OMe)3 (X = OMe, methoxo)", "ωB97M-V": 0.19, "PBE0-D3(BJ)": 0.34, "r²SCAN-D4": 0.39, "B2GP-PLYP-D3(BJ)": 0.22, "CCSD(T)": 0.28}, {"member": "Sc(OEt)3 (X = OEt, ethoxo)", "ωB97M-V": 0.18, "PBE0-D3(BJ)": 0.33, "r²SCAN-D4": 0.4, "B2GP-PLYP-D3(BJ)": 0.2}, {"member": "Sc(SH)3 (X = SH, sulfanyl)", "ωB97M-V": 1.59, "PBE0-D3(BJ)": 1.52, "r²SCAN-D4": 1.5, "B2GP-PLYP-D3(BJ)": 1.43, "CCSD(T)": 1.47}, {"member": "Sc(SMe)3 (X = SMe, methanethiolato)", "note": "Sc(SMe)3 has 1 further Sc–H contact at a bonding distance (2.21 Å).", "ωB97M-V": 1.23, "PBE0-D3(BJ)": 1.14, "r²SCAN-D4": 1.12, "B2GP-PLYP-D3(BJ)": 1.04, "CCSD(T)": 1.06}, {"member": "Sc(OAc)3 (X = OAc, acetato)", "note": "In ωB97M-V the anion lies above the neutral and a free electron, so it's at best metastable.", "ωB97M-V": -0.29, "PBE0-D3(BJ)": -0.18, "r²SCAN-D4": -0.04, "B2GP-PLYP-D3(BJ)": -0.26}], "agreement": {"margin": 0.05, "all methods": {"on_each_member's_sign": {"agree": 18, "disagree": 0, "too_close_to_tell": 3}, "on_each_pair's_order": {"agree": 182, "disagree": 2, "too_close_to_tell": 26}}, "PBE0-D3(BJ) against ωB97M-V": {"on_each_member's_sign": {"agree": 19, "disagree": 0, "too_close_to_tell": 2}, "on_each_pair's_order": {"agree": 193, "disagree": 1, "too_close_to_tell": 16}, "mean_difference": 0.0524, "mean_absolute_difference_as_percent_of_the_mean_size": 14.1, "mean_absolute_difference_in_changes_between_members_as_percent_of_their_mean_size": 13.6}, "r²SCAN-D4 against ωB97M-V": {"on_each_member's_sign": {"agree": 18, "disagree": 0, "too_close_to_tell": 3}, "on_each_pair's_order": {"agree": 189, "disagree": 2, "too_close_to_tell": 19}, "mean_difference": 0.0795, "mean_absolute_difference_as_percent_of_the_mean_size": 17.9, "mean_absolute_difference_in_changes_between_members_as_percent_of_their_mean_size": 18.2}, "B2GP-PLYP-D3(BJ) against ωB97M-V": {"on_each_member's_sign": {"agree": 19, "disagree": 0, "too_close_to_tell": 2}, "on_each_pair's_order": {"agree": 189, "disagree": 1, "too_close_to_tell": 20}, "mean_difference": -0.0357, "mean_absolute_difference_as_percent_of_the_mean_size": 13.6, "mean_absolute_difference_in_changes_between_members_as_percent_of_their_mean_size": 16.1}, "CCSD(T) against ωB97M-V": {"on_each_member's_sign": {"agree": 13, "disagree": 0, "too_close_to_tell": 2}, "on_each_pair's_order": {"agree": 96, "disagree": 0, "too_close_to_tell": 9}, "mean_difference": -0.00267, "mean_absolute_difference_as_percent_of_the_mean_size": 13.5, "mean_absolute_difference_in_changes_between_members_as_percent_of_their_mean_size": 17.2}}}, {"quantity": "the peak of the total cross section for ionisation by electrons, in Å²", "methods_and_checks": ["The binary-encounter-Bethe (BEB) model, on PySCF's Hartree–Fock orbitals with its threshold moved to DFT's ionisation energy, or on G₀W₀'s levels from ωB97X-D3(BJ). Both have core potentials beyond Ne. On 1 measured peak cross section of a transition metal's compound, BEB on Hartree–Fock's levels is off by 0.30 Å² (2.0%), but that is too few to judge."], "members": [{"member": "ScCp3 (X = Cp)", "BEB on Hartree–Fock's levels": 36.1, "BEB on G₀W₀'s levels": 41.4}, {"member": "Sc(MeCp)3 (X = MeCp, methylcyclopentadienyl)", "BEB on Hartree–Fock's levels": 43.9, "BEB on G₀W₀'s levels": 50.7}, {"member": "Sc(allyl)3 (X = allyl, allyl)", "BEB on Hartree–Fock's levels": 26.0, "BEB on G₀W₀'s levels": 29.5}, {"member": "ScH3 (X = H)", "BEB on Hartree–Fock's levels": 5.88, "BEB on G₀W₀'s levels": 5.87}, {"member": "ScMe3 (X = Me)", "BEB on Hartree–Fock's levels": 13.9, "BEB on G₀W₀'s levels": 14.9}, {"member": "ScEt3 (X = Et)", "note": "ScEt3 has 3 further Sc–C contacts at a bonding distance (2.54, 2.55, 2.56 Å) and 3 further Sc–H contacts at a bonding distance (2.23, 2.24, 2.25 Å).", "BEB on Hartree–Fock's levels": 21.5, "BEB on G₀W₀'s levels": 23.8}, {"member": "Sc(vinyl)3 (X = vinyl, vinyl)", "note": "Sc(vinyl)3 has 3 further Sc–C contacts at a bonding distance (2.46, 2.47 Å) and 3 further Sc–H contacts at a bonding distance (2.18, 2.19 Å).", "BEB on Hartree–Fock's levels": 18.6, "BEB on G₀W₀'s levels": 20.2}, {"member": "Sc(SiH3)3 (X = SiH3, silyl)", "BEB on Hartree–Fock's levels": 18.4, "BEB on G₀W₀'s levels": 19.5}, {"member": "ScF3 (X = F)", "BEB on Hartree–Fock's levels": 5.76, "BEB on G₀W₀'s levels": 6.89}, {"member": "ScCl3 (X = Cl)", "BEB on Hartree–Fock's levels": 12.2, "BEB on G₀W₀'s levels": 13.6}, {"member": "ScBr3 (X = Br)", "BEB on Hartree–Fock's levels": 14.7, "BEB on G₀W₀'s levels": 16.2}, {"member": "Sc(NCO)3 (X = NCO, isocyanato)", "BEB on Hartree–Fock's levels": 14.7, "BEB on G₀W₀'s levels": 17.1}, {"member": "Sc(NH2)3 (X = NH2, amido)", "BEB on Hartree–Fock's levels": 11.6, "BEB on G₀W₀'s levels": 13.1}, {"member": "Sc(NHMe)3 (X = NHMe, methylamido)", "BEB on Hartree–Fock's levels": 19.6, "BEB on G₀W₀'s levels": 22.2}, {"member": "Sc(NMe2)3 (X = NMe2, dimethylamido)", "BEB on Hartree–Fock's levels": 27.2, "BEB on G₀W₀'s levels": 31.1}, {"member": "Sc(OH)3 (X = OH, hydroxo)", "BEB on Hartree–Fock's levels": 8.78, "BEB on G₀W₀'s levels": 10.2}, {"member": "Sc(OMe)3 (X = OMe, methoxo)", "BEB on Hartree–Fock's levels": 16.4, "BEB on G₀W₀'s levels": 18.9}, {"member": "Sc(OEt)3 (X = OEt, ethoxo)", "BEB on Hartree–Fock's levels": 23.9, "BEB on G₀W₀'s levels": 27.5}, {"member": "Sc(SH)3 (X = SH, sulfanyl)", "BEB on Hartree–Fock's levels": 15.5, "BEB on G₀W₀'s levels": 16.7}, {"member": "Sc(SMe)3 (X = SMe, methanethiolato)", "note": "Sc(SMe)3 has 1 further Sc–H contact at a bonding distance (2.21 Å).", "BEB on Hartree–Fock's levels": 23.8, "BEB on G₀W₀'s levels": 26.0}, {"member": "Sc(OAc)3 (X = OAc, acetato)", "BEB on Hartree–Fock's levels": 23.0, "BEB on G₀W₀'s levels": 26.3}], "agreement": {"BEB on G₀W₀'s levels against BEB on Hartree–Fock's levels": {"on_each_member's_sign": {"agree": 21, "disagree": 0}, "on_each_pair's_order": {"agree": 206, "disagree": 3, "too_close_to_tell": 1}, "mean_difference": 2.39, "mean_absolute_difference_as_percent_of_the_mean_size": 12.5, "mean_absolute_difference_in_changes_between_members_as_percent_of_their_mean_size": 16.6}}}, {"quantity": "the mean static electronic polarisability, in Å³", "methods_and_checks": ["ωB97M-V without its VV10 term, in PySCF, with all electrons in x2c-TZVPPall and diffuse functions. The polarisability is the electronic part alone, from the dipole in small static fields. The check that follows covers only the members that are marked as within it. On 16 measured polarisabilities (of hydrides, halides, three metallocenes and OsO4), ωB97M-V is off by a mean of 0.31 Å³ (3.6%), which passes the limit of 6% that was set beforehand, as do its trends."], "members": [{"member": "ScCp3 (X = Cp)", "ωB97M-V": 27.8}, {"member": "Sc(MeCp)3 (X = MeCp, methylcyclopentadienyl)", "ωB97M-V": 33.1}, {"member": "Sc(allyl)3 (X = allyl, allyl)", "ωB97M-V": 21.7}, {"member": "ScH3 (X = H)", "ωB97M-V": 6.77}, {"member": "ScMe3 (X = Me)", "ωB97M-V": 11.9}, {"member": "ScEt3 (X = Et)", "note": "ScEt3 has 3 further Sc–C contacts at a bonding distance (2.54, 2.55, 2.56 Å) and 3 further Sc–H contacts at a bonding distance (2.23, 2.24, 2.25 Å).", "ωB97M-V": 17.1}, {"member": "Sc(vinyl)3 (X = vinyl, vinyl)", "note": "Sc(vinyl)3 has 3 further Sc–C contacts at a bonding distance (2.46, 2.47 Å) and 3 further Sc–H contacts at a bonding distance (2.18, 2.19 Å).", "ωB97M-V": 15.8}, {"member": "Sc(SiH3)3 (X = SiH3, silyl)", "ωB97M-V": 22.4}, {"member": "ScF3 (X = F)", "ωB97M-V": 4.15}, {"member": "ScCl3 (X = Cl)", "ωB97M-V": 11.2}, {"member": "ScBr3 (X = Br)", "ωB97M-V": 14.9}, {"member": "Sc(NCO)3 (X = NCO, isocyanato)", "ωB97M-V": 15.3}, {"member": "Sc(NH2)3 (X = NH2, amido)", "ωB97M-V": 9.92}, {"member": "Sc(NHMe)3 (X = NHMe, methylamido)", "ωB97M-V": 15.6}, {"member": "Sc(NMe2)3 (X = NMe2, dimethylamido)", "ωB97M-V": 21.8}, {"member": "Sc(OH)3 (X = OH, hydroxo)", "ωB97M-V": 6.79}, {"member": "Sc(OMe)3 (X = OMe, methoxo)", "ωB97M-V": 13.2}, {"member": "Sc(OEt)3 (X = OEt, ethoxo)", "ωB97M-V": 18.8}, {"member": "Sc(SH)3 (X = SH, sulfanyl)", "ωB97M-V": 15.5}, {"member": "Sc(SMe)3 (X = SMe, methanethiolato)", "note": "Sc(SMe)3 has 1 further Sc–H contact at a bonding distance (2.21 Å).", "ωB97M-V": 20.9}, {"member": "Sc(OAc)3 (X = OAc, acetato)", "ωB97M-V": 17.2}]}]}